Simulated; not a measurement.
{"series": "Core levels of the products of the adsorption of the compounds MF3 on Si(110), with one H on each top Si atom", "what_changes": "the central atom M", "about": "These values are gathered from the members' own records, and the series may have further members that aren't given here. A pair of members is compared in the methods that have both. The methods disagree on it if two put it in opposite orders, each by more than any stated margin, and it's otherwise too close to tell if one is within that margin. Signs are counted likewise. A percentage is null where the mean size is within the margin. Agreement between methods doesn't show that they're right.", "quantities": [{"quantity": "F 1s binding energy from the clean face's vacuum level, in eV", "methods_and_checks": ["Plane-wave PAW DFT in VASP 6.6.1, as the difference of total energies with and without a core hole, corrected on a surface for the hole's periodic images. Each functional takes the same structure, which r²SCAN+rVV10 in our DFT code relaxed, mostly from a learned potential's proposal. Each element's binding energies are tied to one measured line, so the functionals' agreement on their size shows little, and it's their changes between members that test them. The runs have a frozen core, and on our test molecules r²SCAN's 2p shifts of Al, Si, P and S were on average 6 to 7% larger than all-electron PySCF's, by up to 0.6 eV, and some metals' were off by as large a share or more. A small shift whose initial- and final-state parts nearly cancel can be off by a larger one. A member with unlike atoms of an element gives the sort that its note names. Unless the quantity names an element, that atom can be of another element from one member to the next, as the one that binds comes first. Outside metals each face has its own zero, its vacuum level, so a change of binding energy between faces includes that of their potentials, and spectra wouldn't show it as it stands. Members can differ in their site and coverage, and their own records have the known errors."], "members": [{"member": "NF3", "note": "1s of F, bonded to Si of the surface", "r²SCAN": 690.44, "HSE06": 690.35, "PBEsol": 690.37}, {"member": "ClF3", "note": "1s of F, bonded to Si of the surface", "r²SCAN": 691.23, "HSE06": 691.15, "PBEsol": 691.16}], "agreement": {"margin": 0.1, "all methods": {"on_each_member's_sign": {"agree": 2, "disagree": 0}, "on_each_pair's_order": {"agree": 1, "disagree": 0}}, "HSE06 against r²SCAN": {"on_each_member's_sign": {"agree": 2, "disagree": 0}, "on_each_pair's_order": {"agree": 1, "disagree": 0}, "mean_difference": -0.085, "mean_absolute_difference_as_percent_of_the_mean_size": 0.0, "mean_absolute_difference_in_changes_between_members_as_percent_of_their_mean_size": 1.3}, "PBEsol against r²SCAN": {"on_each_member's_sign": {"agree": 2, "disagree": 0}, "on_each_pair's_order": {"agree": 1, "disagree": 0}, "mean_difference": -0.07, "mean_absolute_difference_as_percent_of_the_mean_size": 0.0, "mean_absolute_difference_in_changes_between_members_as_percent_of_their_mean_size": 0.0}}}, {"quantity": "shift of the named atom's line from the free molecule's, in eV", "methods_and_checks": ["Plane-wave PAW DFT in VASP 6.6.1, as the difference of total energies with and without a core hole, corrected on a surface for the hole's periodic images. Each functional takes the same structure, which r²SCAN+rVV10 in our DFT code relaxed, mostly from a learned potential's proposal. Each element's binding energies are tied to one measured line, so the functionals' agreement on their size shows little, and it's their changes between members that test them. The runs have a frozen core, and on our test molecules r²SCAN's 2p shifts of Al, Si, P and S were on average 6 to 7% larger than all-electron PySCF's, by up to 0.6 eV, and some metals' were off by as large a share or more. A small shift whose initial- and final-state parts nearly cancel can be off by a larger one. A member with unlike atoms of an element gives the sort that its note names. Unless the quantity names an element, that atom can be of another element from one member to the next, as the one that binds comes first. Outside metals each face has its own zero, its vacuum level, so a change of binding energy between faces includes that of their potentials, and spectra wouldn't show it as it stands. Members can differ in their site and coverage, and their own records have the known errors."], "members": [{"member": "NF3", "note": "1s of F, bonded to Si of the surface; counted from free NF3's F bonded to N", "r²SCAN": -4.35, "HSE06": -4.5, "PBEsol": -4.4}, {"member": "ClF3", "note": "2p3/2 of Cl, bonded to Si of the surface; counted from free ClF3's Cl bonded to 3 F", "r²SCAN": -9.07, "HSE06": -9.45, "PBEsol": -8.9}], "agreement": {"margin": 0.1, "all methods": {"on_each_member's_sign": {"agree": 2, "disagree": 0}, "on_each_pair's_order": {"agree": 1, "disagree": 0}}, "HSE06 against r²SCAN": {"on_each_member's_sign": {"agree": 2, "disagree": 0}, "on_each_pair's_order": {"agree": 1, "disagree": 0}, "mean_difference": -0.265, "mean_absolute_difference_as_percent_of_the_mean_size": 3.9, "mean_absolute_difference_in_changes_between_members_as_percent_of_their_mean_size": 4.9}, "PBEsol against r²SCAN": {"on_each_member's_sign": {"agree": 2, "disagree": 0}, "on_each_pair's_order": {"agree": 1, "disagree": 0}, "mean_difference": 0.06, "mean_absolute_difference_as_percent_of_the_mean_size": 1.6, "mean_absolute_difference_in_changes_between_members_as_percent_of_their_mean_size": 4.7}}}, {"quantity": "shift from the substrate's own line, of a surface atom that the species has changed, in eV", "methods_and_checks": ["Plane-wave PAW DFT in VASP 6.6.1, as the difference of total energies with and without a core hole, corrected on a surface for the hole's periodic images. Each functional takes the same structure, which r²SCAN+rVV10 in our DFT code relaxed, mostly from a learned potential's proposal. Each element's binding energies are tied to one measured line, so the functionals' agreement on their size shows little, and it's their changes between members that test them. The runs have a frozen core, and on our test molecules r²SCAN's 2p shifts of Al, Si, P and S were on average 6 to 7% larger than all-electron PySCF's, by up to 0.6 eV, and some metals' were off by as large a share or more. A small shift whose initial- and final-state parts nearly cancel can be off by a larger one. A member with unlike atoms of an element gives the sort that its note names. Unless the quantity names an element, that atom can be of another element from one member to the next, as the one that binds comes first. Outside metals each face has its own zero, its vacuum level, so a change of binding energy between faces includes that of their potentials, and spectra wouldn't show it as it stands. Members can differ in their site and coverage, and their own records have the known errors."], "members": [{"member": "NF3", "note": "2p3/2 of surface Si bonded to 3 Si, and to F of the species", "r²SCAN": 1.24, "HSE06": 1.25, "PBEsol": 1.12}, {"member": "ClF3", "note": "2p3/2 of surface Si bonded to Si, and to 3 F of the species", "r²SCAN": 3.62, "HSE06": 3.62, "PBEsol": 3.28}], "agreement": {"margin": 0.1, "all methods": {"on_each_member's_sign": {"agree": 2, "disagree": 0}, "on_each_pair's_order": {"agree": 1, "disagree": 0}}, "HSE06 against r²SCAN": {"on_each_member's_sign": {"agree": 2, "disagree": 0}, "on_each_pair's_order": {"agree": 1, "disagree": 0}, "mean_difference": 0.005, "mean_absolute_difference_as_percent_of_the_mean_size": 0.2, "mean_absolute_difference_in_changes_between_members_as_percent_of_their_mean_size": 0.4}, "PBEsol against r²SCAN": {"on_each_member's_sign": {"agree": 2, "disagree": 0}, "on_each_pair's_order": {"agree": 1, "disagree": 0}, "mean_difference": -0.23, "mean_absolute_difference_as_percent_of_the_mean_size": 9.5, "mean_absolute_difference_in_changes_between_members_as_percent_of_their_mean_size": 9.2}}}]}